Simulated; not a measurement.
{"property": "core-level binding energies and their shifts (XPS)", "surface": "bare Si₀.₅Ge₀.₅(100), with buckled dimers (p(2×2))", "species": "HNMe2 (dimethylamine), adsorbed whole. Its N is bonded to 1 Si of the surface.", "structure_from": "r²SCAN+rVV10 in our DFT code relaxed it, after a search with a learned potential. It's the lowest structure found in which the adsorbate stays whole, and its reactions, which may lead lower, weren't searched for. In that functional it lies at -1.99 eV from the clean slab and the free adsorbate.", "series": ["Core levels after adsorption of HNMe2 on the bare (100) faces of group IV, changing the crystal", "Core levels after adsorption of HNMe2 on Si₀.₅Ge₀.₅(100), changing how the surface is ended"], "slab": "The slab was cut from the bulk crystal, with 7 atomic layers and an H-capped back. The lowest 2 layers and their H are held. Here its cell has 28 Si, 28 Ge, 23 H, 2 C and N in all, on 1.22 nm², which makes 0.82 of the added species per nm². The alloy is one random arrangement, with each layer half Ge and every dimer Si–Ge, whereas Ge gathers at a real face.", "definition": "A binding energy is the energy that takes one electron out of that atom's core shell, with the other electrons relaxed and the nuclei held, as in the main line of an X-ray photoelectron spectrum (XPS). It counts from the clean face's vacuum level, with the substrate's own lines held where they are on the clean face, as spectra are aligned in practice. A measured spectrum counts from the sample's Fermi level, and so lies several eV lower, so it's the distances between the lines here, the substrate's included, that compare with one. A shift is this line less the other, so that a positive one is a higher binding energy. Its initial-state part is the change in the depth of the shell's Kohn–Sham level without a hole, and its final-state part is the rest, which is negative where the hole is better screened. Satellites, multiplets and vibrations are left out.", "method": "Plane-wave PAW DFT in VASP 6.6.1, in r²SCAN, HSE06 and PBEsol, all on that one structure, with a cutoff of 450 eV, real-space projectors, Gaussian smearing of 0.05 eV, a shifted 2×2 mesh, and the Coulomb kernel cut off across the vacuum. The PAW files are Si_GW, Ge_d, H, C and N_GW. Each energy is the difference of two self-consistent total energies, with and without the hole (ΔSCF). The hole is spherical and has no spin, and the rest of the core is frozen. The runs have no spin. The electron leaves the slab. Our own classical correction turns the thin slab, with a hole in every cell, into a thick solid with one hole. It treats the hole as a charge in a layered dielectric (after Komsa and Pasquarello, Phys. Rev. Lett. 110, 095505, 2013), whose permittivity is the slab's own answer to a field in r²SCAN. With a hole the bands' fillings are held, with few or no empty bands, so VASP's warnings of too few bands and of their order are expected. The energy is minimised until a step gains under 3 meV, or for at most 16 steps (twice, if those still gain over 30), in PBEsol from the ground state's orbitals, and then in each other functional from the last one's. That aims at the state which grows out of the ground state, though where the hole pulls an empty level down, electrons can drift into it. Ge's 3d shell is in the valence, so a hole in its 3p shell stands in for one in 3d. HSE06 took one point of that mesh, plus r²SCAN's change from there to the whole mesh. Charges are Bader's, from critic2, and count the hole's own. They're only a rough guide to a shift, since a hole makes its atom's basin swell, and the border between two atoms of one element moves easily. So a species' gain of Bader electrons overstates what the hole draws from the slab, most of all where its atom is bonded to the surface. A bond here is a distance within about 0.4 Å of the sum of two covalent radii.", "scale": "The calculation gives only differences, so each functional is made to match one measured line of each element, which no shift depends on: N 1s at 405.52 eV in NH3 gas (as given by Jana and Herbert, 2023); C 1s at 290.84 eV in CH4 gas (as given by Wang and Chong, 2025); Si 2p3/2 at 107.1 eV in SiH4 gas (our estimate from the 107.3 eV that Ozaki et al., 2016 give for Si 2p, which we take for the doublet's centre); Ge 3d5/2 at 36.85 eV in GeH4 gas (our estimate from the unresolved doublet's 36.9 eV in Perry and Jolly, 1973, on a later calibration).", "known_errors": "Our lab check was on bare and ended faces of Si, Ge, diamond and SiC, small organic molecules on Si and Ge, and bare III–V faces. r²SCAN missed 31 measured shifts between two lines of one element in one sample by 0.12 eV on average, or 25% of their mean size (HSE06 by 0.12 eV and PBEsol by 0.14 eV), and by 0.6 at most, and had the right sign in 24 of the 25 of 0.2 eV or more. It missed 6 distances between lines of unlike elements by 0.17 eV on average, or 0.06% (HSE06 by 0.16 eV and PBEsol by 0.24 eV), and by 0.3 at most. In a change of those from one species or surface to another it missed by 0.23 eV, or 25% of the changes' mean size. That met our own marks. On the molecules by which we chose the PAW files, r²SCAN's shifts differed on average from those of all-electron PySCF, whose whole core relaxes, by 0.04 eV for N (1%; 8 molecules; 0.02 eV in the final-state part alone), 0.05 eV for C (1%; 10 molecules; 0.03 eV in the final-state part alone), 0.18 eV for Si (7%; 6 molecules; 0.11 eV in the final-state part alone) and 0.04 eV for Ge (1%; 5 molecules; 0.10 eV in the final-state part alone). In tests on a few insulators and semiconductors, a line moved by 0.03 eV on average and 0.16 at most with the holes twice as far apart, at the same coverage (21 holes, in PBEsol); by 0.03 eV on average and 0.10 at most with a thicker slab (9 holes, in PBEsol); by 0.01 eV on average and 0.08 at most with a finer k-mesh (15 holes, in PBEsol); by 0.03 eV on average and 0.13 at most with a cutoff of 600 eV and exact projectors (9 holes, in r²SCAN). Between our thin slabs of one compound, the distance of the substrate's own lines from each other varies by up to about 0.4 eV (0.7 in SrTiO₃). No shift of a surface species from a free molecule was checked against measurements, and such a one also has the error of the face's vacuum level. The lines are for this coverage, and include the field of the species in the other cells. In three PBEsol tests outside metals, a quarter of the coverage moved a line by 0.14 to 0.37 eV, or 14 to 27% of the species' change to the vacuum level. A line also depends on its structure: bonds 0.02 Å shorter moved one molecule's Hf 4f by 0.22 eV.", "substrate": {"about": "Its own lines are of a hole on one atom near the clean slab's middle, which is only 4 Å under its outermost atoms, moved by their initial-state shifts to the mean of that element's atoms there.", "binding_energy_eV": {"Si 2p3/2": {"r²SCAN": 104.21, "HSE06": 104.23, "PBEsol": 104.29}, "Ge 3d5/2": {"r²SCAN": 33.92, "HSE06": 33.94, "PBEsol": 33.93}}, "standard_deviation_of_those_atoms'_levels_in_r²SCAN_eV": {"Si": 0.13, "Ge": 0.08}, "electronic_permittivity_in_the_slab's_middle_in_r²SCAN": 13.5, "change_of_the_vacuum_level_from_the_clean_face's_in_r²SCAN_eV": -0.94}, "lines": [{"line": "N 1s", "atom": "N1", "which_is": "N in HNMe2, bonded to H and 2 C, and to Si of the surface", "atoms_like_it_with_itself": 1, "bond_lengths_ang": {"H": [1.03], "C": [1.48, 1.49], "surface Si": [1.95]}, "height_over_the_clean_face's_outermost_heavy_atom_ang": 1.2, "binding_energy_eV": {"r²SCAN": 406.18, "HSE06": 406.19, "PBEsol": 406.12}, "shifts": [{"from": "free HNMe2's N bonded to H and 2 C", "eV": {"r²SCAN": 1.32, "HSE06": 1.31, "PBEsol": 1.16}, "initial-state_part_in_r²SCAN_eV": 3.96, "final-state_part_in_r²SCAN_eV": -2.64}], "in_r²SCAN": {"bader_charge_without_and_with_the_hole_e": [-1.35, -1.3], "species'_gain_of_bader_electrons_with_the_hole": 0.26, "correction_for_the_hole's_images_already_included_eV": 2.5}}, {"line": "C 1s", "atom": "C2", "which_is": "C in HNMe2, bonded to 3 H and N", "atoms_like_it_with_itself": 2, "bond_lengths_ang": {"H": [1.09, 1.09, 1.09], "N": [1.48]}, "height_over_the_clean_face's_outermost_heavy_atom_ang": 1.1, "binding_energy_eV": {"r²SCAN": 291.36, "HSE06": 291.35, "PBEsol": 291.19}, "shifts": [{"from": "free HNMe2's C bonded to 3 H and N", "eV": {"r²SCAN": -0.05, "HSE06": -0.07, "PBEsol": -0.22}, "initial-state_part_in_r²SCAN_eV": 2.08, "final-state_part_in_r²SCAN_eV": -2.13}], "in_r²SCAN": {"bader_charge_without_and_with_the_hole_e": [0.26, -0.81], "species'_gain_of_bader_electrons_with_the_hole": 0.2, "correction_for_the_hole's_images_already_included_eV": 2.54}}, {"line": "Si 2p3/2", "atom": "Si3", "which_is": "surface Si bonded to 2 Si and Ge, and to N of the species", "atoms_like_it_with_itself": 1, "bond_lengths_ang": {"Si": [2.36, 2.37], "Ge": [2.5], "species N": [1.95]}, "height_over_the_clean_face's_outermost_heavy_atom_ang": -0.6, "binding_energy_eV": {"r²SCAN": 104.78, "HSE06": 104.83, "PBEsol": 104.82}, "shifts": [{"from": "the substrate's own line", "eV": {"r²SCAN": 0.57, "HSE06": 0.6, "PBEsol": 0.53}, "initial-state_part_in_r²SCAN_eV": 0.4, "final-state_part_in_r²SCAN_eV": 0.17}], "in_r²SCAN": {"bader_charge_without_and_with_the_hole_e": [0.32, -0.43], "correction_for_the_hole's_images_already_included_eV": 2.25}}], "agreement_of_the_functionals": {"shifts_whose_sign_they_agree_on": 2, "shifts_whose_sign_they_disagree_on": 0, "other_shifts_within_0.1_eV_of_zero_in_one_or_more": 1, "their_mean_span": "0.14 eV, or 21% of the shifts' mean size"}, "clean_face's_top_atoms'_binding_energies_in_r²SCAN_eV": ["Si bonded to 3 Ge, 0.9 Å deep: 104.36", "Si bonded to Si and 2 Ge, 0.9 Å deep: 104.31", "Si bonded to 2 Si and Ge, 0.9 Å deep: 104.28", "Si bonded to Si and 3 Ge, 1.6 Å deep: 104.17"], "structure": {"about": "In Å, with z along the outward normal. The atoms with lines are numbered, and the rest of the species and the slab's nearest atoms follow.", "cell_ang": [[11.067, 0.0, 0.0], [0.0, 11.067, 0.0], [0.0, 0.0, 23.0]], "atoms": ["N1 0.00 0.00 0.00", "C2 -1.03 1.06 -0.02", "Si3 0.38 -0.71 -1.77", "C -0.33 -1.04 1.00", "H 0.46 -1.78 1.03", "H -0.45 -0.58 1.99", "H -1.27 -1.52 0.71", "H 0.89 0.44 0.27", "H -0.72 1.85 -0.71", "H -1.18 1.48 0.98", "H -1.97 0.63 -0.38", "Si 1.27 1.18 -2.88", "Si -1.59 -1.65 -2.70", "Ge 2.21 -2.32 -1.21", "Ge 2.88 2.08 -1.21", "Ge -2.63 -3.34 -1.23", "Ge -3.45 3.25 -1.18", "Ge -1.69 4.09 -2.82", "Ge -4.32 1.42 -2.66", "Ge -0.28 -2.86 -4.30", "Si 2.53 -0.14 -4.36", "Si -0.19 2.64 -4.10", "Ge 1.21 -4.08 -2.69"]}, "run_times": ["the ground state of a slab in VASP, in PBEsol and then r²SCAN, with its answer to a field (82 atoms): 896 s on 16 vCPUs (AMD EPYC).", "the ground state of a slab in VASP, in PBEsol and then r²SCAN and then HSE06 (82 atoms): 1,417 s on 16 vCPUs (AMD EPYC).", "a core hole of a slab in VASP, in PBEsol and then r²SCAN, 3 runs (82 atoms): 368 to 525 s each on 16 vCPUs (Intel Xeon).", "a core hole of a slab in VASP, in PBEsol and then r²SCAN and then HSE06, 3 runs (82 atoms): 634 to 954 s each on 16 vCPUs (AMD EPYC, Intel Xeon)."]}